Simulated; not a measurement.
{"formula": "SnNbS2", "space_group": "P6_3/mmc", "property": "electron–phonon coupling and superconductivity", "method": {"name": "Harmonic phonons and their coupling to the electrons by linear response in r²SCAN, without spin–orbit coupling, and then the isotropic Eliashberg equations, with an assumed μ* of 0.13, the conventional value (arXiv:cond-mat/9604124), which we take at the phonons' root mean square energy", "program": "dft", "known_error": "In our tests on 39 superconductors it gave 0.3 to 5.5 times the measured transition temperature, and typically 1.3 times, on 20 its λ was typically 1.5 times the value inferred from experiment, and a few metals that hardly superconduct, or don't, got transitions of up to 12 K."}, "notes": ["The mesh of phonons stands for a supercell 13 Å wide. The electrons' smearing of 0.4 eV, with which the phonons were calculated, can hide a weak charge-density wave. For the sums over the Fermi surface, the phonons and their coupling were interpolated onto a much denser mesh.", "Our own script gets the gap at 0 K, which is Δ and not 2Δ, from the isotropic transition by Mitrović's fit, the coherence length from that gap, and the penetration depth from λ and the plasma energy, as means over directions for a crystal without defects."], "caution": "Some of these results are doubtful; see the notes after them.", "structure": {"cell": {"a": 3.345, "c": 17.426}, "sites": [["Sn", "2a", 0, 0, 0], ["Nb", "2c", "1/3", "2/3", 0.25], ["S", "4e", 0, 0, 0.161]], "relaxed_in": "r²SCAN", "starting_structure": "a measured one from the Crystallography Open Database"}, "values": {"electron_phonon_coupling_lambda": 0.55, "lambda_by_the_element_that_moves": {"Sn": 0.36, "Nb": 0.1, "S": 0.09}, "three_lowest_branches_share_of_lambda_percent": 39, "most_strongly_coupled_share_of_the_zone_that_gives_half_of_lambda_percent": 33, "superconducting_temperature_K": 1.2, "superconducting_temperature_at_other_mu_star_K": {"0.10": 1.8, "0.16": 0.68}, "superconducting_temperature_anisotropic_K": 2.4, "superconducting_temperature_by_mcmillans_formula_K": 1.4, "superconducting_temperature_by_allen_and_dynes_formula_K": 1.4, "superconducting_gap_meV": 0.18, "gap_spread_percent": 170, "london_penetration_depth_nm": 57, "coherence_length_nm": 570, "sommerfeld_coefficient_with_phonon_enhancement_mJ_per_K2_per_mol_of_formula_units": 3.9, "states_of_both_spins_at_fermi_level_per_eV_per_atom": 0.27, "plasma_energy_eV": 4.3, "root_mean_square_fermi_speed_1e6_m_per_s": 0.75, "coupling_weighted_logarithmic_mean_phonon_energy_meV": 11, "coupling_weighted_root_mean_square_phonon_energy_meV": 18, "lambda_times_mean_square_phonon_energy_meV2": 170, "phonon_energy_below_which_half_of_lambda_lies_meV": 10, "highest_phonon_energy_meV": 52}, "ground_state": {"method": "r²SCAN", "program": "dft", "energy_above_hull_meV_per_atom": 0, "magnetic_order": "none"}, "notes_on_the_results": {"notes": ["The density of states is averaged over much less than 0.1 eV, and a mean over that range differs from it.", "The anisotropic transition temperature is from equations that let the gap vary over the Fermi surface, and follow the density of states away from the Fermi level. At a quarter of that temperature, the middle 90% of the states at the Fermi level have gaps of 0.08 to 0.52 meV, a spread of 168% of their mean.", "With an eighth of the points on the mesh for the Fermi surface, λ comes out 12% higher, and the transition 0.5 K higher. The density of states on the mesh for the Fermi surface is 7% below the converged one, so λ is probably about as much too low. The figure that is given for the states at the Fermi level is the converged one, and not the mesh's. There were 2 runs, in which the phonons' mesh, the k-points and the Fermi surface's mesh stood for supercells of the following widths. At 13, 27 and 80 Å, the Fermi surface wasn't well resolved, and λ was 0.56. The run at 13, 27 and 107 Å gave this result. The phonons' own mesh wasn't refined. At q = (0, 0, 0.5) and q = (0.5, 0, 0.5) in the reciprocal axes of the cell that is given, where a distortion would double the primitive cell, the phonons are merely interpolated, so an instability there could be missed."]}, "run_times": {"this_property": ["r²SCAN single point, 2 runs (8 atoms): 6 s (98 k-points) and 13 s (675 k-points) on 4 vCPUs (AMD EPYC).", "r²SCAN relaxation (8 atoms, 363 k-points, 5 steps): 13 s on 4 vCPUs (AMD EPYC).", "r²SCAN DFPT electron–phonon coupling with its ground state, Boltzmann resistivity and Eliashberg equations (8 atoms, 128 k-points, 16-point q-mesh, 3,456-point fine k- and q-mesh): 35 min on 16 vCPUs (AMD EPYC).", "r²SCAN DFPT electron–phonon coupling with its ground state, Boltzmann resistivity and Eliashberg equations (8 atoms, 128 k-points, 16-point q-mesh, 8,192-point fine k- and q-mesh): 17 min on 60 vCPUs (AMD EPYC).", "Together these used 26 vCPU-hours."]}}